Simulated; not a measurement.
{"formula": "Yb3AuIn3Ge2", "space_group": "P-62m", "property": "orbital make-up of the electronic states", "method": {"name": "r²SCAN, with Löwdin's projections of the states", "program": "our DFT code", "known_error": "In our tests on 61 crystals, our DFT code and VASP agreed within 0.05 eV on a centre and 1 point on a share nine times in ten, but another choice of orbitals often changes a share by 10 to 60% of itself, and typically moves a centre by 0.1 eV, or by 0.3 for an early metal's d and 0.7 for a metal's p."}, "notes": ["Our DFT code projects the states on free atoms' orbitals, made orthogonal by Löwdin's method, and our own script averages over energy, so counts and shares are approximate.", "A shell's centre is the mean energy of the middle 80% of its filled states, over all its element's atoms, and its marks are the means around their 10% and 90% points. Its count includes its share of the bonds, so a formally empty shell has one too.", "Energies are from the Fermi level, and states are counted down to −12 eV, or −17 for Yb 5d, In 5s, In 5p, Ge 4s and Ge 4p. A shell may have gaps between its marks, so its centre is a mean and needn't be a level. Weight in a distant band can pull a mark far out, and the centre too.", "Densities of states are of both spins, and are converged to about 5%, except beside narrow peaks and in dips. Those at the Fermi level are averaged over about 0.1 eV, so beside a steep edge they take in its tail.", "The rest of the states lies in shells that aren't named, such as most elements' outer s, or in no orbital, as between the atoms. Most metals' empty p shells aren't projected on, so their neighbours' counts and shares take in part of that weight.", "The d shell of Yb is wide enough to take in part of the neighbours' states, so its weight in the filled states and at the Fermi level can be too high.", "These states are calculated without spin–orbit coupling, which would split Au 5d, In 5p and Yb 4f.", "The remaining notes are on the crystal's structure and ground state.", "r²SCAN binds trivalent Yb too weakly, by about 0.6 eV for each Yb atom beyond its usual error, and divalent YbCl₂ by 0.4, in our tests against measurement. It also puts Yb's filled 4f levels too high, which narrows the gap of a compound of divalent Yb or closes it."], "caution": "The crystal's structure or ground state is in some doubt; see the notes after the results.", "values": {"filled_shells": {"Yb 5d": {"electrons_per_atom": 1.8, "centre_eV": -3.81, "lower_mark_eV": -9.1, "upper_mark_eV": -0.8}, "Yb 4f": {"electrons_per_atom": 13.8, "centre_eV": -0.35, "lower_mark_eV": -0.4, "upper_mark_eV": -0.3}, "Au 5d": {"electrons_per_atom": 9.5, "centre_eV": -5.5, "lower_mark_eV": -6.3, "upper_mark_eV": -4.5}, "In 5s": {"electrons_per_atom": 1.0, "centre_eV": -6.23, "lower_mark_eV": -9.7, "upper_mark_eV": -1.8}, "In 5p": {"electrons_per_atom": 2.0, "centre_eV": -3.58, "lower_mark_eV": -8.4, "upper_mark_eV": -1.0}, "Ge 4s": {"electrons_per_atom": 1.2, "centre_eV": -8.85, "lower_mark_eV": -10.2, "upper_mark_eV": -4.4}, "Ge 4p": {"electrons_per_atom": 2.9, "centre_eV": -2.82, "lower_mark_eV": -5.8, "upper_mark_eV": -1.2}}, "states_at_the_fermi_level_per_eV_per_atom": 0.39, "mean_states_per_eV_per_atom_in_ranges_from_the_fermi_level": {"−1.5 to 0 eV": 3.34, "−0.3 to 0 eV": 2.7, "0 to 0.3 eV": 0.39, "0 to 1.5 eV": 0.43}, "shares_at_the_fermi_level_percent": {"Yb 4f": 46, "Yb 5d": 16, "In 5p": 13, "In 5s": 9, "Ge 4p": 8, "Ge 4s": 3, "Au 5d": 2, "the rest": 3}, "states_at_the_fermi_level_per_eV_per_atom_of_its_element": {"Yb 5d": 0.18, "Yb 4f": 0.54, "Au 5d": 0.084, "In 5s": 0.098, "In 5p": 0.15, "Ge 4s": 0.059, "Ge 4p": 0.13}}, "structure": {"cell": {"a": 7.343, "c": 4.396}, "sites": [["Yb", "3f", 0.4174, 0, 0], ["Au", "1a", 0, 0, 0], ["In", "3g", 0.7503, 0, 0.5], ["Ge", "2d", "1/3", "2/3", 0.5]], "relaxed_in": "r²SCAN", "starting_structure": "a measured one from the Crystallography Open Database"}, "ground_state": {"method": "r²SCAN", "program": "our DFT code", "energy_above_hull_meV_per_atom": 0, "magnetic_order": "none"}, "notes_on_the_results": {"notes": ["Within 1.5 eV of the Fermi level the density of states, per eV and atom and averaged over about 0.1 eV, is highest (20.85) at −0.35 eV. It stays above half of that from −0.47 to −0.28 eV. Within 1.5 eV of the Fermi level it is lowest (0.26) at −0.85 eV.", "The remaining notes are on the crystal's structure and ground state.", "Spin–orbit coupling takes the ground state's density of states at the Fermi level from 0.39 to 0.94 per eV per atom. So large a change may come from a sharp peak, and is then unreliable."]}, "run_times": {"this_property": ["Our DFT code, r²SCAN single point with density of states (9 atoms, 288 k-points, 1,815-point k-mesh for the density of states): 38 s on 16 vCPUs (AMD EPYC)."]}}